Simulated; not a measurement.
{"fragment": "CH3NH2", "formula": "CH5N", "face": "tetragonal MoSi₂(110)", "about": "Part of a network of reactions for the thermal atomic layer deposition of MoSi2 on itself. The slab was cut from the crystal at rev-vdW-DF2's lattice (a = 3.215, c = 7.867 Å), and is 6.8 Å thick, with its lowest 50% of atoms held and Mo and Si outermost. In rev-vdW-DF2 its surface energy is 8% above that of the lowest face that was tried, (112), at chemical potentials midway between those of the film's equilibria with its two neighbouring solids. In rev-vdW-DF2's tests of this slab with Cl, CO and an adatom, a finer k-mesh than the energies' moved an energy of adsorption by up to 0.005 eV (0.2%), a wider cell (where the site was the same) by 0.007 eV (0.3%), and more held layers by 0.04 eV (2.1%), where the percentages are of those energies' mean size. The film is taken to be this form of the crystal, though it may grow in another, or be amorphous.", "method": "Plane-wave PAW DFT. rev-vdW-DF2 made the structures and vibrations, from starts that learned potentials proposed, and r²SCAN+rVV10, optB88-vdW and RPBE are single points on those structures. optB88-vdW is close kin to rev-vdW-DF2, so their agreement shows little, and RPBE has no dispersion, so it binds large fragments too weakly. A star marks what is adsorbed. Each fragment is alone in its cell on a clean face, where a film that grows is crowded and rough. Energies are electronic, with no zero-point energy unless they say so. The slab is Mo28Si56, with its lowest 42 atoms held, in a cell of 1.25 nm² by 25 Å, with a dipole correction. Its k-mesh is 2×2 shifted for structures and 3×3 for energies, which are extrapolated from a Gaussian smearing of 0.2 eV. Each energy had a search for lower electronic states. rev-vdW-DF2's also tested for a magnet, and the other methods have spin only where it found one. Free molecules and solids were relaxed in rev-vdW-DF2 too, in cells and meshes of their own, and each method has one cutoff for them and the slab. Atoms count as bonded within 1.22 times the sum of their covalent radii plus 0.1 Å, and hollows of different stacking aren't told apart. Wavenumbers are with the slab held still, so by the reduced mass the stretch of a bond to one of its atoms is too low, by up to about half where that atom is much the lighter.", "search": "The learned potential PET-MAD relaxed 40 starts, which were made by docking it at random sites. It then tried 16 changes to the lowest. Another learned potential relaxed 96 more starts. DFT relaxed 5 of the proposed structures.", "known_errors": ["Against 9 binding energies of H, O and small molecules on Ru, Rh and Ir, derived from measurements, the mean absolute error was 0.33 eV (29% of the mean size) in rev-vdW-DF2, 0.49 (43%) in r²SCAN+rVV10, 0.33 (29%) in optB88-vdW and 0.29 (25%) in RPBE. In rev-vdW-DF2, all of them were too strong. RPBE's error is mostly that of NH₃ and two alkanes, which it binds too weakly or not at all. In rev-vdW-DF2, 7 differences between them of over 0.2 eV (0.61 on average) were 25% off, and 100% had the right sign. So rev-vdW-DF2 missed our pass mark (0.2 eV and 25%, with differences under 50% off and 85% right in sign). Trends between faces are barely tested. No measured case had a halogen, a precursor or a large ligand, or was on Mo or a compound.", "A random 75 early fragments were searched again, about three times as hard and from another seed. In rev-vdW-DF2 that found a state over 0.1 eV lower (3% of a mean formation energy) in 6 of them, by at most 0.8 eV. The larger ones among them had had about 50 to 65 starts on PET-MAD, where later ones have 112."], "adsorption_energy_eV": {"reaction": "CH3NH2(g) → CH3NH2*", "rev-vdW-DF2": -1.37, "r²SCAN+rVV10": -1.43, "optB88-vdW": -1.38, "RPBE": -0.69, "range": "0.74 eV, 61% of their mean size (0.06 eV without RPBE)", "signs": "agree"}, "formation_energy_eV": {"reaction": "CH4(g) + NH3(g) → CH3NH2* + H2(g)", "rev-vdW-DF2": -0.33, "r²SCAN+rVV10": -0.28, "optB88-vdW": -0.35, "RPBE": 0.47, "range": "0.82 eV, 229% of their mean size (0.07 eV without RPBE)", "signs": "differ, but only by RPBE's"}, "desorption": {"about": "Whole, by detailed balance with an ideal gas, assuming that every collision sticks with no barrier, on 15 sites a nm². It may react sooner. The adsorbate's atoms vibrate harmonically on a rigid slab, with imaginary modes and those under 50 cm⁻¹ raised to that, which understates the entropy of what is loosely bound.", "°C": [200, 300, 400], "rev-vdW-DF2_zero_point_change_on_adsorbing_eV": 0.09, "free_energy_of_adsorption_at_10_Pa_eV": {"rev-vdW-DF2": [-0.11, 0.13, 0.37], "r²SCAN+rVV10": [-0.17, 0.08, 0.32], "optB88-vdW": [-0.11, 0.13, 0.37], "RPBE": [0.57, 0.81, 1.05]}, "log10_rate_constant_per_s": {"rev-vdW-DF2": [3.0, 5.3, 6.9], "r²SCAN+rVV10": [2.4, 4.8, 6.5], "optB88-vdW": [2.9, 5.3, 6.9], "RPBE": [10.2, 11.2, 12.0], "range": [7.8, 6.4, 5.5], "range_without_RPBE": [0.6, 0.5, 0.4]}}, "in_rev-vdW-DF2": {"bonded": "N to 1 Mo", "bonds_to_the_slab_Å": {"N5–Mo(s)": [2.33]}, "own_bonds_Å": {"C1–H2": 1.1, "C1–H3": 1.1, "C1–H4": 1.1, "C1–N5": 1.48, "N5–H6": 1.02, "N5–H7": 1.02}, "bader_charge_e": 0.07, "bader_charges_e": {"C1": 0.3, "H2": 0.02, "H3": 0.01, "H4": 0.02, "N5": -1.01, "H6": 0.36, "H7": 0.36}, "work_function_eV": {"clean": 4.45, "with_it": 3.77}, "d_band_centre_of_the_bonded_atoms_when_clean_eV": -0.11, "largest_move_of_a_slab_atom_Å": 0.07, "wavenumbers_cm-1": "51 88 105 199 237 332 527 970 972 1010 1180 1299 1399 1441 1450 1575 2939 3009 3031 3343 3405", "structure_Å": "C1 0.00 0.00 3.12; H2 0.37 -1.01 2.87; H3 -0.22 0.06 4.20; H4 0.79 0.72 2.87; N5 -1.20 0.29 2.30; H6 -1.94 -0.37 2.54; H7 -1.56 1.22 2.53; Mo(s) -1.09 0.27 -0.03"}, "run_times": ["a search for a fragment's poses with the learned potential PET-MAD (91 atoms): 139 s on 16 vCPUs (AMD EPYC).", "relaxations with a learned potential, and not DFT (91 atoms): 15 s on one shared H100.", "rev-vdW-DF2 relaxation of a slab, 6 runs (84 to 91 atoms): 23 to 270 s each on 16 vCPUs (AMD EPYC, Intel Xeon).", "rev-vdW-DF2 single point on a slab, with a search for lower electronic states, 3 runs (84 to 91 atoms): 23 to 313 s each on 16 vCPUs (AMD EPYC).", "r²SCAN+rVV10 single point on a slab, with a search for lower electronic states, 2 runs (84 to 91 atoms): 89 to 110 s each on 16 vCPUs (AMD EPYC).", "optB88-vdW single point on a slab, with a search for lower electronic states, 2 runs (84 to 91 atoms): 34 to 106 s each on 16 vCPUs (AMD EPYC).", "RPBE single point on a slab, with a search for lower electronic states, 2 runs (84 to 91 atoms): 37 to 39 s each on 16 vCPUs (AMD EPYC).", "rev-vdW-DF2 force constants of an adsorbate by finite differences in the DFT code, 2 runs (91 atoms): 368 to 467 s each on 16 vCPUs (AMD EPYC, Intel Xeon)."]}